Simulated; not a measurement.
{"formula": "TlCdTeBr", "space_group": "P3m1", "property": "effective masses", "method": {"name": "r²SCAN+rVV10 without spin–orbit coupling or phonons, as the bare bands' conductivity masses, averaged over each edge's carriers at 300 K", "program": "The DFT code and BoltzTraP2 26.3.1", "known_error": "Without spin–orbit coupling, masses in compounds of Tl, Pb, Bi, Po or At can be far off, and in our tests on two lead chalcogenides were about four times the measured ones or more."}, "notes": ["A carrier's mass is the harmonic mean over directions.", "The distance to the next band is the least at one k-point, among the states within 0.1 eV of the edge.", "Spin–orbit coupling on its heavy atoms can change the masses markedly.", "Coordinates of k are in the reciprocal axes of the conventional cell.", "The remaining notes are on the crystal's structure and ground state.", "Without spin–orbit coupling, the gap in r²SCAN+rVV10 of a halide of Tl or Pb is typically about 10% too narrow.", "With spin–orbit coupling a gap in r²SCAN+rVV10 is usually too narrow, so it needn't be nearer the real one than the gap without."], "caution": "Some of these results are doubtful; see the notes after them.", "structure": {"cell": {"a": 4.587, "c": 7.812}, "sites": [["Tl", "1a", 0, 0, 0], ["Cd", "1b", "1/3", "2/3", 0.4278], ["Te", "1c", "2/3", "1/3", 0.3027], ["Br", "1b", "1/3", "2/3", 0.7707]], "relaxed_in": "r²SCAN+rVV10", "starting_structure": "a calculated one from the Alexandria database"}, "values": {"electron_mass_mₑ": 0.22, "electron_masses_by_direction_mₑ": {"in the ab plane": 0.16, "along c": 1.0}, "electron_density_of_states_mass_mₑ": 0.28, "effective_density_of_conduction_states_at_300_K_per_cm3": 3.7e+18, "conduction_bottom_at": "A", "distance_to_the_next_conduction_band_eV": 2.05, "hole_mass_mₑ": 0.86, "hole_masses_by_direction_mₑ": {"in the ab plane": 1.3, "along c": 0.53}, "hole_density_of_states_mass_mₑ": 2.0, "effective_density_of_valence_states_at_300_K_per_cm3": 7.1e+19, "valence_top_at": "near k = (0.04, 0.04, 0.5)", "distance_to_the_next_valence_band_eV": 0.13}, "ground_state": {"method": "r²SCAN+rVV10", "program": "dft", "energy_above_hull_meV_per_atom": 70, "magnetic_order": "none"}, "notes_on_the_results": {"notes": ["With spin–orbit coupling the conduction bottom is at H, so the electrons' masses may differ from these."]}, "run_times": {"this_property": ["r²SCAN+rVV10 single point with band energies, 5 runs (4 atoms, 75 k-points): from 6 s (bands at 1 k-point) to 22 s (bands at 251 k-points) on 4 vCPUs (Intel Xeon), summing to 71 s.", "r²SCAN+rVV10 single point with band energies, 2 runs (4 atoms, 75 k-points, bands at 320 k-points): 9 to 12 s each on 16 vCPUs (Intel Xeon).", "BoltzTraP2, band interpolation and Boltzmann transport (4 atoms, 4 bands, 672 irreducible k-points): 24 s on 4 vCPUs (AMD EPYC).", "Together these used 12 vCPU-minutes."]}}